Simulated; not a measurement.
{"guest": "O", "face": "IrAl(110)", "about": "O in place of Al, from the face inwards. That bears on whether it gathers at the face of a growing film of IrAl, or is buried in it. The face was cut from the crystal with a = 3.01 Å, with Al and Ir outermost.", "method": "Plane-wave PAW DFT in VASP 6.6.1, with its usual datasets at 450 eV. rev-vdW-DF2 made the structures, from the proposals of the learned potential PET-MAD. RPBE, BEEF-vdW and r²SCAN+rVV10 are single points on those, with all lengths scaled to each one's own lattice. The face is an ideal one, in a small cell with no other defect, and energies are electronic unless they say otherwise. The slab is Al24Ir24, 10.8 Å thick with its lowest 16 atoms held, in a cell of 0.51 nm² by 24.1 Å. Its k-mesh is 3×3 for structures and 5×5 for energies, which are extrapolated from a Gaussian smearing of 0.2 eV, and have a dipole correction. The slab's runs have no spin, and each state was tested for a magnet from one start in rev-vdW-DF2. Against rev-vdW-DF2's, lengths are +0.8% in RPBE, +0.5% in BEEF-vdW, -0.5% in r²SCAN+rVV10. The guest is counted from H2O less H2, in the gas, and the atom that it replaces from solid Al, which needn't be in equilibrium with this compound.", "search": "One Al atom was replaced in each of 3 of its planes. At each site, PET-MAD relaxed 32 starts up to 1.5 Å off the site, and DFT the lowest one or two that stayed within 2.4 Å of it and left the other atoms on theirs. Any structure in which whole planes of the film had slid was set aside, even if lower, since these values are for the unfaulted film. The guest may be lower between the atoms, on top of the face, or where a neighbour has filled the site, none of which is sought here, and nor is any barrier.", "known_errors": ["Our check against measurements, mostly quoted ones, had only lone atoms in pure metals, with no halogen and only two on a lattice site. It added the interstitials' zero-point energies. For the deepest H's energy against the enthalpy of solution in the bulk, in 14 cases (H), rev-vdW-DF2 was off by a mean 0.11 eV (24% of their mean size), and by 21% in the changes between them, which met our mark. The first figure is 42% in RPBE, 52% in BEEF-vdW and 23% in r²SCAN+rVV10. For the face's state against the deepest, beside the enthalpy of segregation, in 15 cases (C, S, Si and H), rev-vdW-DF2 was off by a mean 0.29 eV (23% of their mean size), and by 56% in the changes between them, which missed our mark. The first figure is 25% in RPBE, 25% in BEEF-vdW and 30% in r²SCAN+rVV10. Those on a lattice site were off by 0.70 eV (50%) and 0.75 eV (79%), against measurements that we had marked beforehand as weak.", "In random samples, the differences between a case's states and tops moved by a mean 0.01 eV (1% of their mean size) and at most 0.10 eV, in 174 cases, with two more k-points each way in rev-vdW-DF2. Lone atoms' formation energies then moved by a mean 0.01 eV (1% of their mean size) and at most 0.14 eV, in 171 cases. The Bader charges' grid wasn't tested.", "Our DFT code, a second code with its own datasets, differed on the energies between states and tops by a mean 0.02 eV (1% of their mean size) and at most 0.14 eV, in 122 cases, and in r²SCAN+rVV10 by a mean 0.02 eV (1% of their mean size) and at most 0.15 eV, in 122 cases. It didn't repeat the formation energies.", "On lattice sites, a larger slab moved those differences in rev-vdW-DF2 by a mean 0.11 eV (13% of their mean size) and at most 0.53 eV, in 18 cases, and the formation energies by a mean 0.09 eV (5% of their mean size) and at most 0.59 eV, in 20 cases.", "Between the atoms, a larger slab moved those differences in rev-vdW-DF2 by a mean 0.08 eV (4% of their mean size) and at most 0.37 eV, in 9 cases, and the formation energies by a mean 0.05 eV (4% of their mean size) and at most 0.20 eV, in 9 cases.", "With three times the starts, on the same potential, 1 of 119 states and 1 of 15 tops were new or over 0.05 eV lower."], "sites": [{"site_under_the_outermost_atoms_Å": 0.0, "the_guest_lies": "beside or over the vacancy, rather than in it", "formation_energy_eV": {"rev-vdW-DF2": 3.4, "RPBE": 3.56, "BEEF-vdW": 3.22, "r²SCAN+rVV10": 3.51, "range": "0.34 eV, 10% of their mean size", "signs": "agree"}, "energy_over_that_at_4.4_Å_eV": {"rev-vdW-DF2": -2.26, "RPBE": -2.44, "BEEF-vdW": -2.52, "r²SCAN+rVV10": -2.55, "range": "0.29 eV, 12% of their mean size", "signs": "agree"}, "in_rev-vdW-DF2": {"move_off_the_site_Å": 1.68, "height_over_the_clean_face's_outermost_atoms_Å": 0.58, "nearest_neighbours_Å": {"Al": [1.78]}, "bader_charge_e": -1.15, "largest_move_of_a_film_atom_Å": 0.28, "it_and_its_neighbours_Å": "O 0.00 0.00 0.58; Al 1.39 -0.98 0.07"}}, {"site_under_the_outermost_atoms_Å": 2.2, "the_guest_lies": "beside or over the vacancy, rather than in it", "formation_energy_eV": {"rev-vdW-DF2": 6.15, "RPBE": 6.43, "BEEF-vdW": 6.14, "r²SCAN+rVV10": 6.46, "range": "0.32 eV, 5% of their mean size", "signs": "agree"}, "energy_over_that_at_4.4_Å_eV": {"rev-vdW-DF2": 0.5, "RPBE": 0.44, "BEEF-vdW": 0.4, "r²SCAN+rVV10": 0.39, "range": "0.11 eV, 25% of their mean size", "signs": "agree"}, "in_rev-vdW-DF2": {"move_off_the_site_Å": 1.47, "height_over_the_clean_face's_outermost_atoms_Å": -1.85, "nearest_neighbours_Å": {"Al": [1.83], "Ir": [1.98, 2.2, 2.2]}, "bader_charge_e": -1.05, "largest_move_of_a_film_atom_Å": 0.39, "it_and_its_neighbours_Å": "O 0.00 0.00 -1.85; Al -1.46 1.03 -2.25; Ir -0.03 0.02 0.13; Ir -1.27 -1.71 -2.41; Ir 1.19 1.76 -2.41"}}, {"site_under_the_outermost_atoms_Å": 4.4, "the_guest_lies": "beside or over the vacancy, rather than in it", "formation_energy_eV": {"rev-vdW-DF2": 5.65, "RPBE": 6.0, "BEEF-vdW": 5.74, "r²SCAN+rVV10": 6.07, "range": "0.42 eV, 7% of their mean size", "signs": "agree"}, "in_rev-vdW-DF2": {"move_off_the_site_Å": 2.39, "height_over_the_clean_face's_outermost_atoms_Å": -3.27, "nearest_neighbours_Å": {"Al": [1.87, 1.87, 2.28], "Ir": [2.01, 2.02]}, "bader_charge_e": -1.4, "largest_move_of_a_film_atom_Å": 0.67, "it_and_its_neighbours_Å": "O 0.00 0.00 -3.27; Al 0.38 -1.49 -2.21; Al 1.49 0.20 -4.39; Ir 0.48 1.43 -1.94; Ir -1.16 -0.89 -4.67; Al -2.03 0.33 -2.30"}}], "doubts": ["Some of these results are doubtful; see the notes after them."], "notes_on_the_results": {"doubts": ["The state at 2.2 Å isn't the lowest that was found. A structure with the guest over 2.4 Å from the site lies 2.72 eV lower, in rev-vdW-DF2 on the structures' mesh, and such structures weren't sought for themselves.", "The state at 4.4 Å has a whole plane of the film shifted sideways by 0.3 Å, so its energy may depend on the slab's size."]}, "run_times": ["rev-vdW-DF2 single points on a crystal at several volumes in VASP, 2 runs (1 to 2 atoms): 364 to 395 s each on 16 vCPUs (AMD EPYC).", "RPBE single points on a crystal at several volumes in VASP, 2 runs (1 to 2 atoms): 19 to 24 s each on 16 vCPUs (AMD EPYC).", "BEEF-vdW single points on a crystal at several volumes in VASP, 2 runs (1 to 2 atoms): 347 to 438 s each on 16 vCPUs (AMD EPYC).", "r²SCAN+rVV10 single points on a crystal at several volumes in VASP, 2 runs (1 to 2 atoms): 100 to 107 s each on 16 vCPUs (AMD EPYC).", "a search with the learned potential PET-MAD, 4 runs (48 atoms): 41 to 69 s each on 16 vCPUs (AMD EPYC, Intel Xeon).", "rev-vdW-DF2 relaxation of a slab in VASP, with the learned potential PET-MAD choosing the steps, 11 runs (48 atoms): 225 to 630 s each on 16 vCPUs (AMD EPYC, Intel Xeon).", "rev-vdW-DF2 single point on a slab in VASP, with Bader's charges by critic2, 4 runs (48 atoms): 303 to 878 s each on 16 vCPUs (AMD EPYC, Intel Xeon).", "RPBE, BEEF-vdW and r²SCAN+rVV10 single points on a slab in VASP, 4 runs (48 atoms): 927 to 1,588 s each on 16 vCPUs (AMD EPYC, Intel Xeon).", "rev-vdW-DF2 test for spin in VASP, 4 runs (48 atoms): 556 to 1,627 s each on 16 vCPUs (AMD EPYC, Intel Xeon).", "rev-vdW-DF2 relaxation of a molecule, and its single points in four functionals, in VASP, 2 runs (2 to 3 atoms): 132 to 209 s each on 16 vCPUs (AMD EPYC)."]}